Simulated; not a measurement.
{"formula": "K2IF7", "space_group": "C2/c", "property": "spin–orbit splittings at the band edges", "method": {"name": "r²SCAN with spin–orbit coupling", "program": "dft", "known_error": "In our tests on 11 semiconductors with no atom heavier than tellurium, r²SCAN's split-off energies were typically 5% under the measured ones (in Carrier and Wei, arXiv:cond-mat/0403409), while its gaps are usually too narrow, and its spin splittings have had only one test against measurement (Sakano et al., arXiv:1205.3005)."}, "notes": ["The bands, and so the gap, were made self-consistent with spin–orbit coupling, with no atom moved.", "The crystal has an inversion, which with time reversal keeps every level twofold, so no band's spins are split.", "Coordinates of k are in the reciprocal axes of the conventional cell.", "The remaining notes are on the crystal's structure and ground state.", "The gap of a halide in r²SCAN is typically 25 to 35% too narrow, by our tests.", "With spin–orbit coupling a gap in r²SCAN is usually too narrow, so it needn't be nearer the real one than the gap without."], "caution": "The crystal's structure or ground state is in some doubt; see the notes after the results.", "values": {"r²SCAN_gap_without_the_coupling_eV": 4.05, "r²SCAN_gap_with_the_coupling_eV": 3.89, "valence_top_at": "Γ", "conduction_bottom_at": "zone-boundary point k = (1, 0, 0)", "valence_spin_splitting_meV": 0, "valence_spin_splitting_coefficient_α_eV_Å": 0, "conduction_spin_splitting_meV": 0, "conduction_spin_splitting_coefficient_α_eV_Å": 0}, "structure": {"cell": {"a": 13.771, "b": 6.726, "c": 8.945, "beta": 128.82}, "sites": [["K", "8f", 0.1816, 0.0455, 0.2715], ["I", "4e", 0, 0.5728, 0.25], ["F", "4e", 0, 0.8726, 0.25], ["F", "8f", 0.0813, 0.3532, 0.025], ["F", "8f", 0.1151, 0.3209, 0.4054], ["F", "8f", 0.1636, 0.3551, 0.8081]], "relaxed_in": "r²SCAN", "starting_structure": "a calculated one from the Alexandria database"}, "ground_state": {"method": "r²SCAN", "program": "dft", "energy_above_hull_meV_per_atom": 0, "magnetic_order": "none"}, "notes_on_the_results": {"notes": ["Without the coupling, neither edge is a threefold level that lies clear of the other bands, so no split-off energy is given.", "The remaining notes are on the crystal's structure and ground state.", "The crystal's relaxation moved far from the starting structure."]}, "run_times": {"this_property": ["r²SCAN+SOC single point with band energies (20 atoms, 36 k-points, with a search for the band edges over many further k-points): 9 s on 16 vCPUs (AMD EPYC)."]}}